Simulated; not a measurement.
{"material": "amorphous Ta₀.₇Zr₀.₃O₂.₃₅ on Si", "family": "amorphous insulators on silicon, germanium and other cubic channels", "design": {"channel": "Si", "host": "Ta", "guest": "Zr", "share": 0.3, "nitrogen": 0}, "what": "one cell of amorphous Ta₀.₇Zr₀.₃O₂.₃₅", "formula": "Ta20Zr9O68", "method": "Quenched from the melt with the learned potential PET-MAD, which also gave the vibrations, and relaxed with its cell in r²SCAN (our DFT code). The gap with vibrations is from one snapshot, so its difference from the gap at rest is noisy. A gap is at Γ. It passes over one filled level for every 20 anions, and up to as many empty ones that are spread over fewer than ten atoms. The optical permittivity is from r²SCAN in VASP.", "check_against_measurements": {"summary": "This method failed its check, against internal photoemission from one group on 12 channels and photoemission from seven groups on silicon. Between channels, a change in the insulator's conduction edge over the channel's valence edge was 0.68 eV off (root mean square), where 0.5 was allowed and predicting no change gives 0.70. A change of insulator was 0.69 eV off for electrons, against 0.64, and 0.87 for holes, against 0.92. Without silica, both were about twice as far off as predicting no change. Against internal photoemission, the conduction edges of insulators other than silica lay 0.5 eV too low on silicon, on average, and 0.5 eV too high on germanium. Barriers for holes were 0.7 eV too high on average, and Al₂O₃'s and HfO₂'s on silicon 0.9 to 2.3 eV too high. Nine of the alloy channels weren't compared, SiGe among them. The channel's gap, which the barrier for electrons subtracts, is unchecked, as are the density, the permittivity and the bonds.", "properties": {}}, "caveats": ["By our own rule, a cell is partly crystallised if its cations' strongest Bragg peak is over half a perfect crystal's. Glassy ones have 0.15 to 0.4 of it, and some lie between.", "The hybrid's gaps of these glasses can miss those of real films by about 2 eV either way. Silica's is 9.9 eV against a measured 8.9 (Afanas'ev and Stesmans, 2000)."], "quench_ps": 14.1, "partly_crystallised": false, "density_g_cm3": 6.249, "optical_permittivity_zz": 4.013, "gap_ev": {"r2scan": 3.784, "hse06": 4.833, "dielectric_dependent_pbe0": 5.594, "dielectric_dependent_pbe0_with_vibrations": 5.036}, "cations": {"Ta": {"anions_around": 5.6, "median_bond_angstrom": 1.957}, "Zr": {"anions_around": 6.111, "median_bond_angstrom": 2.097}}, "largest_force_left_ev_angstrom": 0.037, "structure_from_learned_potential": {"lattice_angstrom": [[11.355, 0.0, 0.0], [0.0, 11.355, 0.0], [0.0, 0.0, 11.355]], "sites_fractional": [["Ta", 0.6159, 0.6775, 0.211], ["O", 0.6181, 0.4379, 0.5114], ["O", 0.6538, 0.1406, 0.3428], ["O", 0.4052, 0.065, 0.7075], ["Ta", 0.111, 0.4004, 0.1447], ["Zr", 0.3508, 0.7421, 0.198], ["Zr", 0.3226, 0.5964, 0.6554], ["Ta", 0.1422, 0.7995, 0.6297], ["O", 0.7255, 0.9293, 0.1024], ["O", 0.1883, 0.9357, 0.9807], ["O", 0.074, 0.5462, 0.1883], ["Ta", 0.6111, 0.9394, 0.9706], ["O", 0.4358, 0.2338, 0.1866], ["O", 0.3105, 0.7722, 0.6225], ["O", 0.3721, 0.0477, 0.4328], ["Zr", 0.7239, 0.2133, 0.7929], ["Ta", 0.4755, 0.0713, 0.5601], ["O", 0.7463, 0.1629, 0.1073], ["Ta", 0.599, 0.1706, 0.1923], ["O", 0.332, 0.6144, 0.8262], ["O", 0.518, 0.905, 0.5508], ["O", 0.5311, 0.2439, 0.7889], ["O", 0.6036, 0.6807, 0.6079], ["O", 0.3167, 0.1542, 0.9444], ["O", 0.2366, 0.2278, 0.6989], ["Ta", 0.9564, 0.5893, 0.6374], ["O", 0.0544, 0.7485, 0.0603], ["O", 0.9173, 0.6201, 0.3409], ["Zr", 0.7712, 0.6602, 0.9114], ["Ta", 0.6725, 0.5345, 0.653], ["Ta", 0.7734, 0.1784, 0.4897], ["O", 0.6743, 0.0545, 0.8729], ["O", 0.934, 0.1366, 0.2159], ["O", 0.4473, 0.2487, 0.5456], ["Ta", 0.0428, 0.8563, 0.939], ["Ta", 0.8184, 0.4887, 0.3615], ["O", 0.4234, 0.5965, 0.4995], ["Ta", 0.3632, 0.207, 0.7987], ["O", 0.1366, 0.4421, 0.9628], ["O", 0.3181, 0.9218, 0.1923], ["Ta", 0.9843, 0.3991, 0.886], ["O", 0.9521, 0.9894, 0.9946], ["O", 0.4279, 0.4044, 0.3482], ["O", 0.5295, 0.0474, 0.101], ["O", 0.366, 0.374, 0.8474], ["O", 0.6517, 0.3296, 0.9499], ["Zr", 0.2573, 0.9305, 0.3707], ["O", 0.8613, 0.2695, 0.8912], ["O", 0.4491, 0.922, 0.9298], ["O", 0.6781, 0.545, 0.3111], ["O", 0.8241, 0.1985, 0.6458], ["O", 0.4739, 0.4643, 0.0142], ["Zr", 0.3389, 0.0011, 0.0339], ["O", 0.1477, 0.9109, 0.5097], ["Zr", 0.7942, 0.3416, 0.0668], ["Ta", 0.4559, 0.41, 0.5131], ["O", 0.6363, 0.1119, 0.5731], ["O", 0.383, 0.793, 0.3772], ["O", 0.0426, 0.3184, 0.7519], ["O", 0.0936, 0.304, 0.2784], ["O", 0.1754, 0.7664, 0.2926], ["O", 0.1087, 0.8544, 0.7794], ["O", 0.1414, 0.0535, 0.3073], ["O", 0.6611, 0.7996, 0.9053], ["O", 0.8186, 0.3221, 0.4271], ["Zr", 0.0224, 0.7214, 0.2323], ["O", 0.0013, 0.5379, 0.7914], ["Ta", 0.5419, 0.4135, 0.8544], ["Ta", 0.033, 0.1608, 0.3484], ["O", 0.0931, 0.2219, 0.4993], ["Ta", 0.8682, 0.0043, 0.1343], ["O", 0.6905, 0.3829, 0.7325], ["Ta", 0.1331, 0.3331, 0.6098], ["O", 0.8069, 0.6156, 0.7315], ["O", 0.7283, 0.6553, 0.095], ["O", 0.5175, 0.7922, 0.1401], ["Zr", 0.3009, 0.5209, 0.9636], ["O", 0.9884, 0.3234, 0.0537], ["O", 0.8556, 0.4147, 0.2174], ["O", 0.6215, 0.5636, 0.8371], ["O", 0.9, 0.0887, 0.4378], ["O", 0.9296, 0.8832, 0.2242], ["O", 0.816, 0.5355, 0.5404], ["O", 0.6215, 0.7591, 0.3635], ["O", 0.1451, 0.6255, 0.639], ["O", 0.027, 0.4545, 0.5586], ["Ta", 0.5104, 0.7539, 0.4862], ["O", 0.2765, 0.4268, 0.5782], ["O", 0.4878, 0.4779, 0.6832], ["Ta", 0.4531, 0.3996, 0.1834], ["O", 0.2833, 0.4098, 0.1366], ["O", 0.2826, 0.6574, 0.0681], ["O", 0.6215, 0.3463, 0.1751], ["O", 0.9058, 0.7706, 0.8877], ["O", 0.8503, 0.4872, 0.9591], ["O", 0.4733, 0.586, 0.2147], ["O", 0.9786, 0.7469, 0.5911]]}, "structure_after_r2scan": {"lattice_angstrom": [[11.493, -0.612, 0.178], [-0.612, 11.285, 0.021], [0.178, 0.021, 11.361]], "sites_fractional": [["Ta", 0.6134, 0.679, 0.2051], ["O", 0.6217, 0.4517, 0.4873], ["O", 0.6193, 0.1513, 0.374], ["O", 0.3869, 0.0622, 0.6805], ["Ta", 0.101, 0.3847, 0.1417], ["Zr", 0.3587, 0.756, 0.1948], ["Zr", 0.3344, 0.5842, 0.6562], ["Ta", 0.1807, 0.7915, 0.6435], ["O", 0.7364, 0.9329, 0.0963], ["O", 0.2117, 0.927, 0.0118], ["O", 0.0861, 0.5216, 0.2134], ["Ta", 0.6136, 0.9376, 0.9752], ["O", 0.4258, 0.2147, 0.1552], ["O", 0.3476, 0.7619, 0.6192], ["O", 0.3811, 0.0636, 0.4099], ["Zr", 0.7055, 0.2228, 0.7827], ["Ta", 0.4768, 0.0876, 0.5417], ["O", 0.7358, 0.1967, 0.1382], ["Ta", 0.591, 0.1768, 0.2107], ["O", 0.3399, 0.6131, 0.8264], ["O", 0.5212, 0.9258, 0.5332], ["O", 0.5172, 0.2402, 0.7893], ["O", 0.6084, 0.6896, 0.5881], ["O", 0.3031, 0.1399, 0.9204], ["O", 0.2118, 0.213, 0.691], ["Ta", 0.9649, 0.5881, 0.6338], ["O", 0.0683, 0.714, 0.0539], ["O", 0.9388, 0.6065, 0.368], ["Zr", 0.7746, 0.6725, 0.9047], ["Ta", 0.6734, 0.5521, 0.6485], ["Ta", 0.7665, 0.1898, 0.5007], ["O", 0.6736, 0.0652, 0.8794], ["O", 0.917, 0.0924, 0.2268], ["O", 0.4409, 0.2585, 0.5549], ["Ta", 0.0756, 0.8428, 0.9523], ["Ta", 0.8047, 0.4986, 0.3694], ["O", 0.4246, 0.5892, 0.4884], ["Ta", 0.3461, 0.1999, 0.7748], ["O", 0.1307, 0.445, 0.9686], ["O", 0.3373, 0.9322, 0.1962], ["Ta", 0.9747, 0.4083, 0.8901], ["O", 0.994, 0.976, 0.0117], ["O", 0.4136, 0.3807, 0.3404], ["O", 0.5454, 0.0441, 0.1145], ["O", 0.3591, 0.3697, 0.8333], ["O", 0.6393, 0.3379, 0.9436], ["Zr", 0.2592, 0.9334, 0.3663], ["O", 0.8442, 0.2877, 0.8846], ["O", 0.4522, 0.9342, 0.9401], ["O", 0.6982, 0.5969, 0.3188], ["O", 0.8302, 0.2276, 0.6456], ["O", 0.4672, 0.4581, 0.0076], ["Zr", 0.3627, 0.0306, 0.0445], ["O", 0.1961, 0.9112, 0.5319], ["Zr", 0.7718, 0.3664, 0.068], ["Ta", 0.4599, 0.4174, 0.4979], ["O", 0.6308, 0.1392, 0.6057], ["O", 0.3738, 0.79, 0.3759], ["O", 0.0508, 0.3322, 0.7648], ["O", 0.0824, 0.2685, 0.2621], ["O", 0.1758, 0.773, 0.2838], ["O", 0.1502, 0.8376, 0.7972], ["O", 0.1178, 0.0245, 0.3313], ["O", 0.6669, 0.8086, 0.9001], ["O", 0.8115, 0.3283, 0.418], ["Zr", 0.0327, 0.6925, 0.2306], ["O", 0.9947, 0.5458, 0.7874], ["Ta", 0.5345, 0.4109, 0.8454], ["Ta", 0.0189, 0.1368, 0.3573], ["O", 0.0759, 0.2184, 0.4959], ["Ta", 0.8891, 0.9564, 0.1387], ["O", 0.6777, 0.3925, 0.72], ["Ta", 0.1237, 0.3293, 0.6115], ["O", 0.812, 0.6355, 0.7245], ["O", 0.7117, 0.6481, 0.0801], ["O", 0.5248, 0.7942, 0.127], ["Zr", 0.3041, 0.5163, 0.9638], ["O", 0.9596, 0.3356, 0.0609], ["O", 0.8316, 0.4471, 0.2151], ["O", 0.619, 0.57, 0.8256], ["O", 0.8728, 0.0866, 0.4486], ["O", 0.9203, 0.8247, 0.2228], ["O", 0.8182, 0.5332, 0.5489], ["O", 0.6014, 0.7806, 0.3503], ["O", 0.1643, 0.6179, 0.6422], ["O", 0.0244, 0.4482, 0.5657], ["Ta", 0.5035, 0.7665, 0.483], ["O", 0.2717, 0.4191, 0.5759], ["O", 0.4894, 0.4797, 0.6705], ["Ta", 0.4374, 0.3874, 0.1734], ["O", 0.2734, 0.3871, 0.1271], ["O", 0.2935, 0.6428, 0.0792], ["O", 0.6027, 0.3566, 0.1824], ["O", 0.9176, 0.7821, 0.9023], ["O", 0.8508, 0.5058, 0.9584], ["O", 0.4782, 0.5723, 0.2124], ["O", 0.017, 0.7477, 0.5973]]}, "run_times": ["r²SCAN and HSE06 on the channel's crystal in our DFT code (8 atoms): 26 s on 16 vCPUs (Intel Xeon).", "melt, quench and vibrations of the glass with PET-MAD, 6 runs (97 atoms): 1,960 to 2,048 s each on 4 vCPUs (AMD EPYC).", "r²SCAN relaxation of the glass in our DFT code, 6 runs (97 atoms): 258 to 1,275 s each on 16 vCPUs (AMD EPYC, Intel Xeon).", "levels of the glass in our DFT code, once with HSE06 and twice with dielectric-dependent PBE0, 6 runs (97 atoms): 197 to 772 s each on 16 vCPUs (AMD EPYC, Intel Xeon).", "melt and quench of the insulator on the channel with PET-MAD, 10 runs (218 atoms): 701 to 1,344 s each on 16 vCPUs (AMD EPYC, Intel Xeon).", "r²SCAN relaxation of the stack in our DFT code, 10 runs (218 atoms): 162 to 527 s each on 16 vCPUs (AMD EPYC, Intel Xeon)."]}